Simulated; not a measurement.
{"formula": "YSbTe", "space_group": "Pnma", "property": "band gap under pressure", "method": {"name": "r²SCAN+rVV10, from cells of slightly less and more volume with the shape and atoms relaxed, at 0 K", "program": "dft", "known_error": "In our tests of r²SCAN on nine mostly stiff crystals without moments, the gap's dE/d ln V was on average 1.0 eV from the measured one and its dE/dP 7 meV per GPa, though a soft crystal's error per GPa can be many times that."}, "notes": ["The slopes leave out spin–orbit coupling, which can change them.", "The remaining notes are on the crystal's structure and ground state.", "Without spin–orbit coupling, a narrow gap in r²SCAN+rVV10 of a compound of Sb, Te, Hg or Tl can be too wide as well as too narrow."], "values": {"gap_slope_with_pressure_meV_per_GPa": -29.0, "gap_slope_with_log_volume_eV": 1.88, "least_direct_gap_slope_with_log_volume_eV": 1.34, "hydrostatic_bulk_modulus_GPa": 64.7}, "structure": {"cell": {"a": 7.82, "b": 4.211, "c": 10.244}, "sites": [["Y", "4c", 0.2237, 0.25, 0.1603], ["Sb", "4c", 0.1122, 0.25, 0.457], ["Te", "4c", 0.0782, 0.25, 0.8474]], "relaxed_in": "r²SCAN+rVV10", "starting_structure": "a calculated one from the Alexandria database"}, "ground_state": {"method": "r²SCAN+rVV10", "program": "dft", "energy_above_hull_meV_per_atom": 33, "band_gap_eV": 0.31, "band_gap_with_spin_orbit_eV": 0.26, "magnetic_order": "none"}, "notes_on_the_results": {"notes": ["With 1% less and more volume (steps of 0.01 in ln V), and the shape and atoms relaxed, the pressure changes by +0.66 and −0.63 GPa, which is a bulk modulus of 64.7 GPa. Each 1% of volume changes a by 0.30%, b by 0.31% and c by 0.39%.", "The r²SCAN+rVV10 gap changes by −19 meV when squeezed and by +19 meV when stretched, so dE/d ln V is 1.88 eV and dE/dP is −29.0 meV per GPa.", "The least direct gap changes by −14 meV when squeezed and by +13 meV when stretched, so its dE/d ln V is 1.34 eV and its dE/dP is −20.7 meV per GPa.", "The remaining notes are on the crystal's structure and ground state.", "The crystal lies 33 meV per atom above another structure of this formula, one built by analogy with a form of LaSbTe, in space group Pnma too but with its atoms arranged differently."]}, "run_times": {"this_property": ["r²SCAN+rVV10 relaxation in a fixed cell, 8 runs (12 atoms, 120 k-points): from 6 s (1 step) to 21 s (4 steps) on 16 vCPUs (Intel Xeon), summing to 1.7 min.", "r²SCAN+rVV10 single point with band energies, 3 runs (12 atoms, 72 k-points, bands at 42 k-points): 7 to 10 s each on 16 vCPUs, summing to 25 s.", "Together these used 34 vCPU-minutes."]}}